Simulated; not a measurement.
{"formula": "Hf4Co2AsP", "space_group": "Pm", "property": "relaxed structure and formation energy", "method": {"name": "r²SCAN", "program": "dft", "known_error": "On compounds other than oxides and halides in our tests, it missed measured formation enthalpies by 0.06 eV per atom and volumes by 1.6% on average. Its competing phases and elements may have used any of our builds. Put on one zero, their energies agreed within 0.13 meV per atom in nine of ten, but about one magnetic run in fifty ended in another state."}, "notes": ["A learned potential took the relaxation's first steps, and DFT finished it. No distortion of lower symmetry was looked for, except any that an order of spins or orbitals brings, so the crystal may be unstable against one.", "The values with spin–orbit coupling rest on a further run, with no atom moved. All the others leave it out.", "The hull is built from a list of measured and predicted phases of these elements, in the same method. Most of those were relaxed by a learned potential and then loosely by DFT, which in a few left the potential's cell as it was.", "In our tests the cohesive energies of 22 transition metals missed by 0.4 eV per atom on average, and a compound carries its elements' errors in proportion.", "The states at the Fermi level are averaged over about 0.1 eV.", "A label such as Hf1 counts that element's sites, in the structure's order.", "Our list of phases has no other structure of this formula, so none was compared.", "r²SCAN puts the magnetic metals Cr, Fe and Co too low in energy beside many of their compounds, so one that has been made can seem unstable, most of all where that element is among its competing phases. In our tests, the formation energies of CoSb, Co₂P, Zr₂Co, HfCo₂, FeGe, FeSi and Cr₃Si lay about 0.1 to 0.2 eV per atom above measured ones, but those of Pt's alloys with Cr or Fe (CrPt₃, FePt, FePt₃ and Fe₃Pt) lay about as far below."], "values": {"formation_energy_eV_per_atom": -0.835, "energy_above_hull_meV_per_atom": 47, "cohesive_energy_eV_per_atom": 5.98, "band_gap_eV": 0.0, "states_at_fermi_level_per_eV_per_atom": 0.57, "unenhanced_sommerfeld_coefficient_mJ_per_K2_per_mol_of_atoms": 1.35, "density_g_per_cm3": 11.78, "volume_Å3_per_atom": 16.53, "magnetic_order": "none", "formation_energy_with_spin_orbit_eV_per_atom": -0.838, "band_gap_with_spin_orbit_eV": 0.0, "states_at_fermi_level_with_spin_orbit_per_eV_per_atom": 0.58, "dimensions_of_bonding": 3, "is_polar": true, "nearest_neighbours_Å": {"Co–P": 2.32, "Co–As": 2.4, "Hf–Co": 2.61}, "neighbours": {"Hf1": "4 Co (2 at 2.63, 1 at 2.72 and 1 at 2.89 Å), 2 P at 2.75 Å, 1 As at 2.85 Å and 9 Hf at 3.19 to 3.65 Å", "Hf2": "3 Co (2 at 2.63 and 1 at 2.83 Å), 2 As at 2.72 and 2.80 Å, 2 P at 2.72 Å and 9 Hf at 3.28 to 3.65 Å", "Hf3": "3 Co (2 at 2.61 and 1 at 2.99 Å), 2 P at 2.72 and 2.76 Å, 2 As at 2.78 Å and 9 Hf at 3.26 to 3.61 Å", "Hf4": "4 Co (2 at 2.61, 1 at 2.62 and 1 at 3.01 Å), 1 P at 2.79 Å, 2 As at 2.80 Å and 9 Hf at 3.19 to 3.61 Å", "Co1": "2 P at 2.32 Å (102° apart) and 7 Hf at 2.61 to 2.89 Å", "Co2": "2 As at 2.40 Å and 7 Hf (5 at 2.62 to 2.63 and 2 at 2.99 to 3.01 Å)", "As": "2 Co at 2.40 Å (98° apart) and 7 Hf at 2.72 to 2.85 Å", "P": "2 Co at 2.32 Å (102° apart) and 7 Hf at 2.72 to 2.79 Å"}, "shortest_distances_of_other_pairs_Å": {"Co–Co": 3.61}, "lowest_mixture_of_other_formulas": [{"formula": "HfCo", "space_group": "Pm-3m", "share_of_atoms": 0.5, "formation_energy_eV_per_atom": -0.412, "structure_is_from": "the Materials Project"}, {"formula": "Hf2AsP", "space_group": "P6_3/mmc", "share_of_atoms": 0.5, "formation_energy_eV_per_atom": -1.352, "structure_is_by_analogy": true}], "energy_above_that_mixture_meV_per_atom": 47}, "structure": {"cell": {"a": 5.214, "b": 3.609, "c": 7.436, "beta": 109.07}, "sites": [["Hf", "1a", 0, 0, 0], ["Hf", "1a", 0.4716, 0, 0.486], ["Hf", "1b", 0.0773, 0.5, 0.6556], ["Hf", "1b", 0.534, 0.5, 0.1209], ["Co", "1a", 0.4139, 0, 0.8519], ["Co", "1b", 0.1444, 0.5, 0.272], ["As", "1a", 0.9032, 0, 0.3558], ["P", "1b", 0.637, 0.5, 0.7756]], "relaxed_in": "r²SCAN", "before_relaxation": {"source": "a calculated one from the Open Quantum Materials Database", "space_group": "Pm", "cell": {"a": 5.238, "b": 3.623, "c": 7.445, "beta": 109.67}, "sites": [["Hf", "1a", 0, 0, 0], ["Hf", "1a", 0.4764, 0, 0.4889], ["Hf", "1b", 0.0749, 0.5, 0.6576], ["Hf", "1b", 0.5365, 0.5, 0.1239], ["Co", "1a", 0.415, 0, 0.8554], ["Co", "1b", 0.1451, 0.5, 0.2715], ["As", "1a", 0.9065, 0, 0.3581], ["P", "1b", 0.6367, 0.5, 0.7772]]}}, "notes_on_the_results": {"notes": ["Through its 1 As and 2 P, Hf1 shares edges with 3 Hf, and corners with 12 Hf (Hf–P/As–Hf 73 to 153°). Through their 2 As and 2 P, Hf2 and Hf3 each share edges with 5 Hf, and corners with 14 Hf (Hf–As/P–Hf 73 to 154°). Through its 2 As and 1 P, Hf4 shares edges with 3 Hf, and corners with 12 Hf (Hf–As/P–Hf 75 to 154°). That count leaves out Co.", "The formation energy is relative to hcp Hf, ferromagnetic fcc Co (lower in r²SCAN than its usual form), black As (not its usual form) and black P (measured enthalpies usually start from red P or else from white P, which lies higher).", "No lower state came from starting with parallel or opposed spins."]}, "run_times": {"relaxation_and_ground_state": ["The learned potential PET-OMat, first guess at the structure, which DFT may not use (8 atoms): 6 s on 4 vCPUs (Intel Xeon).", "r²SCAN single point, 2 runs (8 atoms): 26 s (336 k-points, light settings) and 37 s (80 k-points, spin-polarised) on 4 vCPUs (AMD EPYC).", "r²SCAN single point, 9 runs: from 19 s (8 atoms, 336 k-points, spin-polarised, light settings) to 63 s (16 atoms, 168 k-points, spin-polarised, light settings) on 16 vCPUs (AMD EPYC), summing to 5.8 min.", "r²SCAN relaxation (8 atoms, 300 k-points, 5 steps): 19 s on 16 vCPUs (AMD EPYC).", "r²SCAN single point with band energies (8 atoms, 336 k-points, bands at 465 k-points): 30 s on 16 vCPUs (AMD EPYC).", "r²SCAN single point with density of states (8 atoms, 144 k-points, 1,152-point k-mesh for the density of states): 18 s on 16 vCPUs (AMD EPYC).", "r²SCAN+SOC single point with density of states (8 atoms, 144 k-points, 1,152-point k-mesh for the density of states): 61 s on 16 vCPUs (AMD EPYC).", "Together these used 2.2 vCPU-hours."]}}